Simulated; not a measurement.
{"formula": "Ba2Mg3Zn2", "space_group": "C2/m", "property": "Bader charges", "method": {"name": "r²SCAN, with Bader's analysis of the density", "program": "our DFT code", "known_error": "In our tests on over 100 crystals, our DFT code's and VASP's mean charges of an element differed by 0.01 e in the median, and by about 0.3 e at most, in perchlorates, where our DFT code's match a calculation with all the electrons."}, "notes": ["Sites are numbered by element in the order of the structure's list, and are given only where an element's atoms differ by 0.05 e or more.", "A Bader charge is not an oxidation state: in a salt it's usually smaller, and in an alloy it also counts how the atoms share the space.", "Our own script averages the atoms' charges, and gives any maximum of the density on a bond between two like atoms of a non-metal or metalloid to those atoms.", "Electrons between the atoms, as in an electride, count as an atom's unless the density has a maximum there."], "structure": {"cell": {"a": 12.518, "b": 4.595, "c": 8.413, "beta": 120.64}, "sites": [["Ba", "4i", 0.3674, 0, 0.229], ["Mg", "2a", 0, 0, 0], ["Mg", "4i", 0.1511, 0, 0.427], ["Zn", "4i", 0.3612, 0, 0.7941]], "relaxed_in": "r²SCAN", "starting_structure": "a calculated one from the Alexandria database"}, "values": {"mean_charges_e": {"Ba": 1.02, "Mg": 0.78, "Zn": -2.18}, "charges_of_unlike_sites_e": {"Mg1": 0.98, "Mg2": 0.68}, "mean_basin_volumes_Å3": {"Ba": 33.5, "Mg": 18.1, "Zn": 43.5}}, "ground_state": {"method": "r²SCAN", "program": "our DFT code", "energy_above_hull_meV_per_atom": 28, "magnetic_order": "none"}, "run_times": {"this_property": ["Our DFT code, r²SCAN single point with Bader charges (7 atoms, 450 k-points): 13 s on 16 vCPUs (AMD EPYC)."]}}